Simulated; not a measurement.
{"formula": "Tl3CeU2Se6", "space_group": "C2/m", "property": "effective masses", "method": {"name": "r²SCAN+rVV10 without spin–orbit coupling or phonons, as the bare bands' conductivity masses, averaged over each edge's carriers at 300 K", "program": "The DFT code and BoltzTraP2 26.3.1"}, "notes": ["A carrier's mass is the harmonic mean over directions.", "The distance to the next band is the least at one k-point, among the states within 0.1 eV of the edge.", "The masses are averaged over magnetic domains.", "The moments are held in their order, which a real crystal may have lost at 300 K. Another order, even of nearly the same energy, can halve or double a heavy mass.", "Values are capped at 50 mₑ. A heavier mass is only rough, and the interpolation's noise can make it far too light.", "In reality an actinide's 5f bands are much changed by spin–orbit coupling and by correlation, which are left out, so the figures for any edge that is made of them are only a rough guide.", "The remaining notes are on the crystal's structure and ground state.", "r²SCAN leaves the 4f electron of trivalent Ce at the Fermi level, which can make an insulator a metal. A partly filled 4f shell has several states in r²SCAN, and a calculation can end in one that is up to 0.1 eV per atom above the lowest.", "A partly filled 5f shell has several states in r²SCAN, and a calculation can end in one that is up to 0.1 eV per atom above the lowest, with another gap and another ranking of the magnetic orders.", "The ground state's moments on uranium are the spins alone, without the orbital moments that spin–orbit coupling brings. The real moments on uranium, and their order, may be quite different, or they may vanish.", "r²SCAN puts the filled 5f levels of uranium too high and the empty ones too low, so the real gap may be much wider than r²SCAN's.", "With spin–orbit coupling a gap in r²SCAN+rVV10 is usually too narrow, so it needn't be nearer the real one than the gap without.", "r²SCAN+rVV10 can choose the wrong magnetic order, or give one to a crystal that really has none."], "caution": "Some of these results are doubtful; see the notes after them.", "values": {"electron_mass_mₑ": 22, "electron_masses_by_direction_mₑ": {"along b": 17, "at 15° from a": 21, "at 15° from the normal to the ab plane": 32}, "electron_density_of_states_mass_mₑ": 11, "effective_density_of_conduction_states_at_300_K_per_cm3": 9.1e+20, "distance_to_the_next_conduction_band_of_its_spin_eV": 0.0, "hole_mass_mₑ": 3.1, "hole_masses_by_direction_mₑ": {"along a": 1.5, "along b": 3.5, "normal to the ab plane": "over 50"}, "hole_density_of_states_mass_mₑ": 5.1, "effective_density_of_valence_states_at_300_K_per_cm3": 2.9e+20, "distance_to_the_next_valence_band_of_its_spin_eV": 0.02}, "structure": {"cell": {"a": 7.414, "b": 12.84, "c": 8.063, "beta": 107.85}, "sites": [["Tl", "2a", 0, 0, 0], ["Tl", "4g", 0, 0.3343, 0], ["Ce", "2d", 0, 0.5, 0.5], ["U", "4h", 0, 0.1671, 0.5], ["Se", "4i", 0.2326, 0, 0.7107], ["Se", "8j", 0.2395, 0.3313, 0.7125]], "relaxed_in": "r²SCAN+rVV10", "starting_structure": "a calculated one from the Alexandria database"}, "ground_state": {"method": "r²SCAN+rVV10", "program": "dft", "energy_above_hull_meV_per_atom": 9, "magnetic_order": "antiferromagnetic"}, "notes_on_the_results": {"notes": ["Holes: 1.49 mₑ along a, 3.49 along b and 120 normal to the ab plane, with a harmonic mean of 3.11. Their density-of-states mass, with all bands and valleys, is 5.13 mₑ. At the edge's own wavevector, the next band of its spin lies 0.15 eV lower. Among the states within 0.1 eV of the edge, that vertical distance falls to about 0.02 eV.", "The gap of these bands, 0.62 eV, is well under HSE06's, 1.42, so their edges may be other states than the real ones, or have other shapes.", "The conduction band may be cerium's 4f, which r²SCAN misplaces.", "The magnetic cell is twice as large as the crystal's primitive cell. That folds the bands, so the next band can be the same one, brought from another wavevector.", "The remaining notes are on the crystal's structure and ground state.", "The ground state's band edges weren't searched for again with spin–orbit coupling, so its gap with that may be too wide."], "on_the_method": {"known_error": "We have no test on magnets or on bands as narrow as its electrons' and holes', whose masses depend strongly on the functional, and whose real carriers often hop as small polarons."}}, "run_times": {"this_property": ["r²SCAN+rVV10 single point with band energies, 6 runs (24 atoms, 72 k-points, spin-polarised): from 3.2 min (bands at 1 k-point) to 11 min (bands at 320 k-points) on 16 vCPUs (Intel Xeon), summing to 42 min.", "BoltzTraP2, band interpolation and Boltzmann transport (24 atoms, 30 bands, 562 irreducible k-points): 9 s on 4 vCPUs (Intel Xeon).", "Together these used 11 vCPU-hours."]}}